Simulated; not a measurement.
{"material": "amorphous SiO₂/largely crystalline HfO₂ with an oxide layer of Rb, at 10.9×10¹⁴ cations/cm²", "family": "thinner and thicker dipole layers between amorphous silica and largely crystalline hafnia", "design": {"dopant": "Rb", "codopant": null, "share": 50, "cations": 12}, "added_cations_1e14_per_cm2": {"Rb": 10.88}, "method": "Learned potentials made this structure. NEP89 quenched the two films, and PET-MAD relaxed them, and then, with every mass set to 25 u, melted the middle of the stack at 5000 K, held it at 3200 K for 4.5 ps, cooled it to 1400 K in 9 ps and then to 100 K, and relaxed it. r²SCAN at 500 eV (PAW, Γ point, dipole correction) then relaxed it for up to 12 steps, towards 0.12 eV/Å. Atoms tagged 0 stayed where the potentials put them, and those tagged 2 moved as one body. The undoped stacks' and crystalline oxides' values were calculated beforehand in the DFT code, with the same PAW files. A threshold shift is the vacuum step of a blank, which is the same stack with a layer of HfO₂, less this stack's. The blank's layer has as many cations as this one. What HSE06 adds to the blank is taken from a blank with eight. No cell was tested for whether bonds still join the silica to the hafnia.", "check_against_measurements": "At this dose the method failed its check. With La, Al and Y, mean shifts from the blank were 0.37 V off, where predicting no shift gives 0.29, though the three came out in the measured order. From the stack with no layer, which wasn't the check's zero, they were 0.20 V off. The measured values were interpolated or scaled from other doses, and the other elements and quantities are unchecked at this one. No measured shift was compared for Rb.", "limits": "There is no silicon channel, gate metal or fixed charge, and the layer was put at the interface by hand. The potentials have no explicit long-range electrostatics. PET-MAD's energies favour large dipoles more than r²SCAN's do, so it probably exaggerates differences between layers. The slab's free faces can set its gap. The melt's height is fixed by an assumed volume for each oxide, which the added thickness mostly repeats.", "note": "This is one small glass. Its step scatters from glass to glass by 0.6 to 1.2 V, depending on the layer, so only the mean of many is a prediction. A state's shares are as the DFT code divides it among the atoms, and another division would give other shares.", "zero_of_the_shifts": "The blank only adds HfO₂ to HfO₂, which should shift nothing, yet its vacuum step lies 0.41 ± 0.05 V from that of the stack with no layer, for an unknown cause. So the zero of these shifts is unsure by about that much, and those from the blank were mostly more negative than the measured ones.", "threshold_shift_of_all_cells_V": {"mean": -2.973, "standard_error": 0.124, "cells": 98, "mean_from_the_stack_with_no_layer": -2.576}, "r2SCAN": {"vacuum_step_hafnia_less_silica_eV": 0.626, "slab_gap_eV": 2.826, "highest_filled_state_shares": {"O": 0.94, "Si": 0.03, "Hf": 0.0, "Rb": 0.03}, "lowest_empty_state_shares": {"O": 0.64, "Si": 0.29, "Hf": 0.0, "Rb": 0.07}, "threshold_shift_V": -2.419, "largest_force_left_eV_per_angstrom": 0.087, "dopants": {"Rb": {"effective_coordination_number": 5.78, "oxygen_bond_angstrom": 2.96, "share_of_its_oxygens_on_Si": 0.66, "share_of_its_oxygens_on_Hf": 0.39}}, "Si_O_Si_bridges": 43, "oxygens_on_one_Si": 10, "O_O_bonds": 0}, "structure_from_the_learned_potentials": {"cell_angstrom": [10.5, 10.5, 31.0], "elements": "O O O O O O Si Si Si O O O Si O Si Si Si Si O O O O O Si O O O Si O O Si O O O Si O O O Si O O Si O O O O O Si Si O Si O O O O O Si O O Si O Si O Si Si Si O O Si O O O O Hf Hf O Hf Hf O O Hf O O O Hf O O O O O O O Hf O Hf O O O O O Hf Hf O O O Hf Hf Hf O Hf O Hf O O O Hf O Hf O O O O O Hf O O O O O Hf O O Hf O Hf O O O Hf O O Hf Hf O O Rb Rb O Rb O Rb O Rb Rb Rb O Rb O Rb Rb Rb Rb", "tags": "110011000000110100011000011101011011011011000001000010111000010101010111122221121222212121222121212221222112111121121212212111122212111111112212111111111111111111", "positions_angstrom": [[1.135, 6.112, 11.513], [3.602, 5.599, 10.84], [2.245, 6.961, 6.055], [9.739, 0.756, 5.268], [1.354, 1.135, 11.236], [5.36, 0.001, 10.597], [4.377, 3.445, 6.836], [8.325, 4.834, 6.616], [2.793, 5.748, 6.983], [3.972, 4.904, 6.204], [1.731, 2.239, 8.906], [9.006, 8.667, 5.596], [5.352, 6.631, 15.941], [4.933, 5.409, 14.89], [6.05, 4.673, 8.844], [8.791, 8.826, 12.679], [5.438, 9.182, 6.672], [8.047, 7.608, 6.393], [8.058, 1.578, 7.039], [3.661, 2.991, 14.536], [4.03, 8.109, 10.271], [2.16, 9.079, 7.805], [0.265, 2.458, 6.845], [9.608, 6.411, 8.627], [4.755, 3.789, 8.396], [6.796, 3.934, 10.011], [9.649, 7.428, 12.486], [0.887, 10.018, 11.48], [3.973, 8.956, 5.997], [9.494, 4.749, 12.478], [6.451, 1.424, 6.917], [3.9, 2.286, 10.5], [2.388, 4.942, 15.908], [10.213, 9.863, 7.475], [8.212, 8.276, 15.68], [1.862, 3.633, 11.248], [1.187, 9.284, 5.398], [5.635, 6.194, 9.334], [3.438, 4.539, 14.775], [9.506, 5.06, 7.729], [9.387, 6.089, 10.176], [2.363, 5.105, 11.776], [5.422, 9.258, 8.316], [1.712, 4.614, 7.455], [3.032, 2.526, 6.722], [6.487, 8.022, 6.266], [5.645, 2.652, 6.204], [4.116, 6.58, 9.689], [9.346, 2.083, 6.179], [3.34, 6.514, 8.296], [2.411, 8.58, 6.27], [6.914, 4.845, 7.463], [8.611, 9.044, 14.283], [8.411, 7.38, 8.002], [0.565, 9.508, 9.914], [9.834, 10.031, 12.103], [2.239, 2.26, 10.472], [0.404, 7.352, 8.399], [8.251, 6.157, 5.68], [1.647, 2.975, 7.477], [6.047, 0.08, 6.113], [4.478, 9.484, 9.6], [5.942, 1.275, 8.45], [10.012, 6.038, 11.738], [10.173, 9.781, 5.854], [4.774, 1.245, 9.632], [8.738, 3.546, 5.695], [3.552, 0.234, 9.094], [0.667, 8.96, 8.419], [2.82, 5.173, 13.297], [1.957, 9.291, 12.345], [7.398, 8.738, 11.954], [5.685, 5.875, 17.399], [2.076, 4.494, 24.2], [9.073, 4.488, 24.206], [0.324, 0.353, 23.908], [0.33, 7.078, 25.301], [7.522, 6.494, 21.905], [5.359, 1.81, 21.337], [7.327, 5.604, 23.921], [0.292, 8.804, 21.599], [7.327, 0.354, 23.915], [5.579, 5.934, 25.732], [0.309, 3.075, 23.717], [3.826, 1.825, 25.301], [4.333, 3.471, 19.474], [2.074, 0.685, 25.718], [4.06, 0.615, 19.342], [5.573, 3.122, 25.685], [5.67, 9.967, 22.132], [2.084, 8.378, 25.664], [3.843, 8.327, 23.712], [0.32, 1.826, 25.3], [4.06, 5.994, 20.046], [3.834, 7.08, 25.3], [7.129, 6.253, 20.002], [9.08, 8.375, 25.678], [7.112, 0.49, 19.693], [2.08, 5.938, 25.724], [2.068, 3.125, 25.667], [5.58, 9.74, 24.196], [8.982, 3.384, 19.887], [9.076, 0.68, 25.726], [3.829, 0.354, 23.906], [5.584, 8.376, 25.676], [7.328, 0.635, 21.633], [3.87, 0.097, 21.277], [5.579, 4.489, 24.208], [8.614, 1.873, 15.528], [3.908, 3.446, 21.518], [9.302, 2.241, 18.331], [5.672, 5.157, 19.242], [5.571, 0.68, 25.723], [0.465, 3.232, 20.668], [2.225, 4.681, 22.054], [7.323, 1.826, 25.308], [7.943, 9.515, 16.752], [9.075, 9.739, 24.198], [3.821, 8.719, 20.563], [9.082, 5.932, 25.73], [3.834, 3.076, 23.719], [9.385, 7.326, 16.171], [3.831, 5.602, 23.916], [3.79, 7.139, 21.632], [1.44, 7.164, 21.094], [5.464, 4.496, 22.091], [0.346, 10.493, 20.468], [9.067, 3.123, 25.683], [7.322, 3.073, 23.722], [2.078, 9.744, 24.192], [8.94, 9.848, 22.134], [0.326, 5.601, 23.915], [5.619, 1.841, 19.169], [9.983, 5.179, 19.504], [0.503, 1.56, 21.673], [8.955, 4.792, 22.055], [6.983, 3.544, 19.399], [9.388, 7.26, 21.496], [0.297, 5.435, 21.291], [5.678, 7.144, 22.093], [0.324, 8.325, 23.715], [7.332, 7.08, 25.307], [8.142, 1.055, 17.127], [7.333, 8.324, 23.717], [2.05, 9.726, 22.189], [1.288, 7.466, 14.514], [6.681, 5.762, 12.236], [8.868, 1.985, 21.418], [9.21, 2.993, 10.365], [2.561, 1.768, 21.591], [1.963, 2.576, 18.051], [6.255, 1.608, 17.277], [2.302, 6.667, 17.938], [9.073, 7.83, 18.764], [4.612, 8.901, 13.229], [4.23, 7.744, 16.047], [5.453, 8.896, 18.315], [6.811, 7.338, 15.456], [8.664, 4.692, 16.18], [6.035, 1.956, 14.36], [8.0, 9.844, 9.619], [0.642, 2.572, 13.959]]}, "structure_after_r2SCAN": {"cell_angstrom": [10.5, 10.5, 31.0], "elements": "O O O O O O Si Si Si O O O Si O Si Si Si Si O O O O O Si O O O Si O O Si O O O Si O O O Si O O Si O O O O O Si Si O Si O O O O O Si O O Si O Si O Si Si Si O O Si O O O O Hf Hf O Hf Hf O O Hf O O O Hf O O O O O O O Hf O Hf O O O O O Hf Hf O O O Hf Hf Hf O Hf O Hf O O O Hf O Hf O O O O O Hf O O O O O Hf O O Hf O Hf O O O Hf O O Hf Hf O O Rb Rb O Rb O Rb O Rb Rb Rb O Rb O Rb Rb Rb Rb", "tags": "110011000000110100011000011101011011011011000001000010111000010101010111122221121222212121222121212221222112111121121212212111122212111111112212111111111111111111", "positions_angstrom": [[1.176, 6.173, 11.388], [3.649, 5.581, 10.808], [2.245, 6.961, 6.055], [9.739, 0.756, 5.268], [1.388, 1.182, 11.226], [5.378, 0.017, 10.596], [4.377, 3.445, 6.836], [8.325, 4.834, 6.616], [2.793, 5.748, 6.983], [3.972, 4.904, 6.204], [1.731, 2.239, 8.906], [9.006, 8.667, 5.596], [5.45, 6.789, 15.719], [5.008, 5.573, 14.66], [6.05, 4.673, 8.844], [8.833, 8.922, 12.521], [5.438, 9.182, 6.672], [8.047, 7.608, 6.393], [8.058, 1.578, 7.039], [3.812, 3.114, 14.434], [4.053, 8.109, 10.268], [2.16, 9.079, 7.805], [0.265, 2.458, 6.845], [9.608, 6.411, 8.627], [4.755, 3.789, 8.396], [6.799, 3.924, 10.003], [9.74, 7.55, 12.388], [0.918, 10.078, 11.443], [3.973, 8.956, 5.997], [9.579, 4.868, 12.517], [6.451, 1.424, 6.917], [3.914, 2.311, 10.48], [2.555, 5.062, 15.846], [10.213, 9.863, 7.475], [8.258, 8.432, 15.465], [1.862, 3.683, 11.196], [1.187, 9.284, 5.398], [5.652, 6.203, 9.297], [3.549, 4.655, 14.675], [9.506, 5.06, 7.729], [9.382, 6.093, 10.172], [2.373, 5.152, 11.72], [5.422, 9.258, 8.316], [1.712, 4.614, 7.455], [3.032, 2.526, 6.722], [6.487, 8.022, 6.266], [5.645, 2.652, 6.204], [4.14, 6.588, 9.676], [9.346, 2.083, 6.179], [3.34, 6.514, 8.296], [2.411, 8.58, 6.27], [6.914, 4.845, 7.463], [8.604, 9.239, 14.083], [8.411, 7.38, 8.002], [0.608, 9.543, 9.888], [9.85, 10.148, 11.978], [2.256, 2.299, 10.46], [0.404, 7.352, 8.399], [8.251, 6.157, 5.68], [1.647, 2.975, 7.477], [6.047, 0.08, 6.113], [4.496, 9.488, 9.612], [5.942, 1.275, 8.45], [10.069, 6.122, 11.709], [10.173, 9.781, 5.854], [4.776, 1.248, 9.633], [8.738, 3.546, 5.695], [3.561, 0.232, 9.101], [0.667, 8.96, 8.419], [2.779, 5.231, 13.245], [1.987, 9.341, 12.298], [7.481, 8.767, 11.732], [5.926, 6.025, 17.103], [2.392, 4.785, 23.828], [9.389, 4.778, 23.834], [0.64, 0.643, 23.536], [0.646, 7.368, 24.929], [7.838, 6.76, 21.54], [5.677, 2.075, 20.99], [7.643, 5.894, 23.549], [0.607, 9.061, 21.214], [7.643, 0.644, 23.543], [5.895, 6.224, 25.36], [0.625, 3.365, 23.345], [4.142, 2.115, 24.929], [4.618, 3.721, 19.142], [2.39, 0.975, 25.346], [4.381, 0.838, 19.01], [5.889, 3.413, 25.313], [5.996, 10.235, 21.757], [2.4, 8.668, 25.292], [4.159, 8.617, 23.34], [0.636, 2.116, 24.928], [4.369, 6.293, 19.687], [4.15, 7.37, 24.928], [7.455, 6.543, 19.627], [9.396, 8.665, 25.306], [7.449, 0.754, 19.31], [2.396, 6.228, 25.352], [2.384, 3.415, 25.295], [5.896, 10.03, 23.824], [9.287, 3.653, 19.575], [9.392, 0.97, 25.354], [4.145, 0.644, 23.534], [5.9, 8.666, 25.304], [7.651, 0.892, 21.268], [4.166, 0.341, 20.944], [5.895, 4.779, 23.836], [8.893, 1.923, 15.271], [4.207, 3.679, 21.173], [9.566, 2.503, 18.012], [5.974, 5.395, 18.978], [5.887, 0.97, 25.351], [0.77, 3.482, 20.347], [2.565, 4.991, 21.686], [7.639, 2.116, 24.936], [8.07, 9.654, 16.563], [9.391, 10.029, 23.826], [4.072, 8.954, 20.314], [9.398, 6.223, 25.358], [4.15, 3.366, 23.347], [9.421, 7.436, 15.877], [4.147, 5.892, 23.544], [4.115, 7.332, 21.339], [1.722, 7.424, 20.709], [5.761, 4.798, 21.689], [0.646, 10.732, 20.039], [9.383, 3.413, 25.311], [7.638, 3.363, 23.35], [2.394, 10.034, 23.82], [9.274, 10.143, 21.762], [0.642, 5.891, 23.543], [5.904, 2.098, 18.845], [10.313, 5.437, 19.153], [0.805, 1.768, 21.302], [9.251, 5.041, 21.674], [7.285, 3.792, 19.092], [9.688, 7.531, 21.171], [0.611, 5.682, 20.944], [6.002, 7.434, 21.733], [0.64, 8.616, 23.343], [7.648, 7.37, 24.935], [8.393, 1.21, 16.916], [7.649, 8.614, 23.345], [2.31, 10.062, 21.825], [1.384, 7.534, 14.463], [6.754, 5.962, 12.188], [9.187, 2.237, 21.072], [9.204, 2.984, 10.607], [2.865, 2.037, 21.212], [2.223, 2.852, 17.756], [6.548, 1.889, 16.95], [2.49, 6.919, 17.806], [9.443, 8.073, 18.444], [4.703, 9.144, 13.284], [4.308, 7.874, 15.875], [5.708, 9.015, 18.142], [6.841, 7.556, 15.156], [8.758, 4.828, 16.014], [6.286, 2.28, 14.211], [8.036, 9.98, 9.523], [0.797, 2.702, 14.001]]}, "run_times": ["melt and quench of 2 cells with the learned potential PET-MAD, 64 runs (162 atoms): 3,650 to 7,437 s each on 4 vCPUs (AMD EPYC).", "r²SCAN relaxation, 106 runs (162 atoms): 187 to 972 s each on 16 vCPUs (AMD EPYC, Intel Xeon).", "HSE06 single point, 4 runs (162 atoms): 448 to 1,031 s each on 16 vCPUs (AMD EPYC, Intel Xeon).", "r²SCAN relaxation (162 atoms): 435 s on 16 vCPUs (AMD EPYC)."]}